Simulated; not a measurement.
{"fragment": "Al(N(CH3)2)3Cl", "formula": "AlC6H18N3Cl", "face": "D0₂₃-ZrAl₃(110)", "about": "Part of a network of reactions for the thermal atomic layer deposition of ZrAl3 on itself. The slab was cut from the crystal at rev-vdW-DF2's lattice (a = 4.007, c = 17.296 Å), and is 8.6 Å thick, with its lowest 57% of atoms held and Al outermost. In rev-vdW-DF2 it had the lowest surface energy of 26 endings of 5 low-index faces that aren't polar, each in its smallest cell, at chemical potentials midway between those of the film's equilibria with its two neighbouring solids. In rev-vdW-DF2's tests of this slab with Cl, CO and an adatom, a finer k-mesh than the energies' moved an energy of adsorption by up to 0.03 eV (1.9%), a wider cell (where the site was the same) by 0.01 eV (0.7%), and more held layers by 0.05 eV (3.6%), where the percentages are of those energies' mean size. The film is taken to be this form of the crystal, though it may grow in another, or be amorphous.", "method": "Plane-wave PAW DFT. rev-vdW-DF2 made the structures and vibrations, from starts that learned potentials proposed, and r²SCAN+rVV10, optB88-vdW and RPBE are single points on those structures. optB88-vdW is close kin to rev-vdW-DF2, so their agreement shows little, and RPBE has no dispersion, so it binds large fragments too weakly. A star marks what is adsorbed. Each fragment is alone in its cell on a clean face, where a film that grows is crowded and rough. Energies are electronic, with no zero-point energy unless they say so. The slab is Al110Zr30, with its lowest 80 atoms held, in a cell of 2.45 nm² by 27.5 Å, with a dipole correction. Its k-mesh is 2×2 shifted for structures and 2×2 shifted for energies, which are extrapolated from a Gaussian smearing of 0.2 eV. Each energy had a search for lower electronic states. rev-vdW-DF2's also tested for a magnet, and the other methods have spin only where it found one. Free molecules and solids were relaxed in rev-vdW-DF2 too, in cells and meshes of their own, and each method has one cutoff for them and the slab. Atoms count as bonded within 1.22 times the sum of their covalent radii plus 0.1 Å, and hollows of different stacking aren't told apart. Wavenumbers are with the slab held still, so by the reduced mass the stretch of a bond to one of its atoms is too low, by up to about half where that atom is much the lighter.", "search": "The learned potential PET-MAD relaxed 112 starts, which were made by docking it at random sites. It then tried 96 changes to the lowest. Another learned potential relaxed 144 more starts. DFT relaxed 4 of the proposed structures.", "known_errors": ["Against 9 binding energies of H, O and small molecules on Ru, Rh and Ir, derived from measurements, the mean absolute error was 0.33 eV (29% of the mean size) in rev-vdW-DF2, 0.49 (43%) in r²SCAN+rVV10, 0.33 (29%) in optB88-vdW and 0.29 (25%) in RPBE. In rev-vdW-DF2, all of them were too strong. RPBE's error is mostly that of NH₃ and two alkanes, which it binds too weakly or not at all. In rev-vdW-DF2, 7 differences between them of over 0.2 eV (0.61 on average) were 25% off, and 100% had the right sign. So rev-vdW-DF2 missed our pass mark (0.2 eV and 25%, with differences under 50% off and 85% right in sign). Trends between faces are barely tested. No measured case had a halogen, a precursor or a large ligand, or was on Mo or a compound.", "In all 26 whole reactions that were checked against tabulated enthalpies (of metal halides, carbonyls and RuO₄), all four methods put the way from the gaseous precursor to the film too far uphill, by a mean 1.6 to 1.9 eV a molecule (47% to 57% of the mean size). Their spread doesn't show this error, and how it's shared among the steps is unknown.", "A random 75 early fragments were searched again, about three times as hard and from another seed. In rev-vdW-DF2 that found a state over 0.1 eV lower (3% of a mean formation energy) in 6 of them, by at most 0.8 eV. The larger ones among them had had about 50 to 65 starts on PET-MAD, where later ones have 112."], "first_starts_that_became_something_else_on_PET-MAD": {"Al(N(CH3)2)3* + Cl*": 17, "Al(N(CH3)2)2Cl* + N(CH3)2*": 2}, "formation_energy_eV": {"reaction": "Al(solid) + 6 CH4(g) + 3 NH3(g) + HCl(g) → Al(N(CH3)2)3Cl* + 8 H2(g)", "rev-vdW-DF2": 0.65, "r²SCAN+rVV10": 1.14, "optB88-vdW": 0.13, "RPBE": 4.39, "range": "4.26 eV, 270% of their mean size (1.01 eV without RPBE)", "signs": "agree"}, "in_rev-vdW-DF2": {"bonded": "Al to 1 Al; N to 1 Al (×3)", "bonds_to_the_slab_Å": {"Al1–Al(s)": [3.04], "N6–Al(s)": [2.03], "N15–Al(s)": [2.09], "N24–Al(s)": [2.05]}, "own_bonds_Å": {"Al1–N6": 1.95, "C2–N6": 1.49, "N6–C7": 1.48, "Al1–N15": 2.05, "C11–N15": 1.5, "N15–C16": 1.5, "Al1–N24": 2.0, "C20–N24": 1.5, "N24–C25": 1.49, "Al1–Cl29": 2.2}, "bader_charge_e": -1.17, "bader_charges_e": {"Al1": 2.34, "C2": 0.28, "N6": -1.52, "C7": 0.27, "C11": 0.26, "N15": -1.45, "C16": 0.26, "C20": 0.27, "N24": -1.49, "C25": 0.26, "Cl29": -0.81}, "work_function_eV": {"clean": 4.21, "with_it": 3.96}, "largest_move_of_a_slab_atom_Å": 0.38, "poses_and_their_eV_above_it_on_the_structures_mesh": [["Al to 1 Al; N to 1 Al (×3)", 0.0], ["Al to 1 Al; N to 1 Al (×3)", 0.02], ["N to 1 Al (×2)", 0.03], ["N to 1 Al (×2)", 0.14]], "structure_Å": "Al1 0.00 0.00 2.38; C2 2.36 1.71 2.77; H3 2.14 1.66 3.85; H4 1.92 2.62 2.33; H5 3.45 1.78 2.63; N6 1.86 0.50 2.06; C7 2.73 -0.62 2.49; H8 2.58 -0.86 3.56; H9 3.79 -0.34 2.35; H10 2.54 -1.52 1.88; C11 -1.87 -2.17 2.52; H12 -2.20 -3.20 2.32; H13 -1.91 -1.98 3.61; H14 -2.59 -1.50 2.03; N15 -0.49 -1.96 2.00; C16 0.35 -2.93 2.77; H17 1.37 -2.97 2.37; H18 -0.08 -3.94 2.67; H19 0.40 -2.66 3.84; C20 -0.76 2.79 3.06; H21 0.21 3.23 2.83; H22 -0.78 2.46 4.11; H23 -1.52 3.58 2.91; N24 -1.08 1.66 2.13; C25 -2.50 1.31 2.40; H26 -2.61 0.92 3.43; H27 -3.14 2.20 2.30; H28 -2.86 0.56 1.68; Cl29 -0.07 -0.12 4.57; Al(s) 1.77 0.88 0.07; Al(s) -0.45 -2.50 -0.01; Al(s) -0.75 2.26 0.20"}, "run_times": ["a search for a fragment's poses with the learned potential PET-MAD (169 atoms): 1,173 s on 16 vCPUs (AMD EPYC).", "relaxations with a learned potential, and not DFT (169 atoms): 49 s on one shared H100.", "rev-vdW-DF2 relaxation of a slab, 5 runs (140 to 169 atoms): 65 to 942 s each on 16 vCPUs (AMD EPYC).", "rev-vdW-DF2 single point on a slab, with a search for lower electronic states, 4 runs (140 to 169 atoms): 54 to 420 s each on 16 vCPUs (AMD EPYC).", "r²SCAN+rVV10 single point on a slab, with a search for lower electronic states, 2 runs (140 to 169 atoms): 195 to 318 s each on 16 vCPUs (AMD EPYC, Intel Xeon).", "optB88-vdW single point on a slab, with a search for lower electronic states, 2 runs (140 to 169 atoms): 87 to 166 s each on 16 vCPUs (Intel Xeon).", "RPBE single point on a slab, with a search for lower electronic states, 2 runs (140 to 169 atoms): 33 to 69 s each on 16 vCPUs (AMD EPYC).", "rev-vdW-DF2 force constants of an adsorbate by finite differences in the DFT code, 5 runs (169 atoms): 923 to 2,179 s each on 16 vCPUs (AMD EPYC, Intel Xeon)."]}